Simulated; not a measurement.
{"formula": "Sc3ZrSn2C2", "space_group": "P3m1", "property": "electric field gradients and quadrupole couplings", "method": {"name": "r²SCAN", "program": "dft", "known_error": "In our tests on 74 crystals, 83 quadrupole couplings of various elements lay typically 10% from the measured ones, and within 25% four times in five, though small ones can be far off."}, "notes": ["The gradients are for atoms at rest. Vzz is the tensor's principal value of largest size. A coupling is the size of eQVzz/h, for the isotope's tabulated quadrupole moment Q (Stone, IAEA, INDC(NDS)-0833, 2021). A site's number counts its element's sites in the structure's order.", "Spin–orbit coupling is left out, which can move the gradients at and beside Sn. In our tests it moved some heavy elements' by next to nothing, and Bi's in Bi₂Se₃ by over half.", "The remaining notes are on the crystal's structure and ground state.", "r²SCAN puts grey tin, the reference for Sn, about 0.1 eV per atom too far below white tin, the metal (against the real difference in Mehl et al., arXiv:2010.07168). So a metal's formation energy can be about 0.1 eV too high for each Sn atom, as our fit to measured intermetallics also finds, with a wide scatter. That changes its energy above the hull only where elemental Sn is a competing phase."], "caution": "Some of these results are doubtful; see the notes after them.", "values": {"sites": {"Sc1": {"Vzz_1e21_V_per_m2": 1.0, "asymmetry": 0.0, "Vzz_axis": "along c", "isotope": "45Sc", "quadrupole_coupling_size_MHz": 5.32, "highest_NQR_line_MHz": 1.14}, "Sc2": {"Vzz_1e21_V_per_m2": 1.15, "asymmetry": 0.0, "Vzz_axis": "along c", "isotope": "45Sc", "quadrupole_coupling_size_MHz": 6.12, "highest_NQR_line_MHz": 1.31}, "Sc3": {"Vzz_1e21_V_per_m2": 1.65, "asymmetry": 0.0, "Vzz_axis": "along c", "isotope": "45Sc", "quadrupole_coupling_size_MHz": 8.78, "highest_NQR_line_MHz": 1.88}, "Zr": {"Vzz_1e21_V_per_m2": 3.62, "asymmetry": 0.0, "isotope": "91Zr", "quadrupole_coupling_size_MHz": 15.4, "highest_NQR_line_MHz": 4.62}, "Sn1": {"Vzz_1e21_V_per_m2": -34.9, "asymmetry": 0.0}, "Sn2": {"Vzz_1e21_V_per_m2": -36.9, "asymmetry": 0.0}, "C1": {"Vzz_1e21_V_per_m2": 0.53, "asymmetry": 0.0}, "C2": {"Vzz_1e21_V_per_m2": 0.31, "asymmetry": 0.0}}}, "structure": {"cell": {"a": 3.378, "c": 14.716}, "sites": [["Sc", "1a", 0, 0, 0], ["Sc", "1a", 0, 0, 0.3344], ["Sc", "1b", "1/3", "2/3", 0.4987], ["Zr", "1b", "1/3", "2/3", 0.8328], ["Sn", "1a", 0, 0, 0.6675], ["Sn", "1b", "1/3", "2/3", 0.1666], ["C", "1c", "2/3", "1/3", 0.4174], ["C", "1c", "2/3", "1/3", 0.9148]], "relaxed_in": "r²SCAN", "starting_structure": "a calculated one from the Open Quantum Materials Database"}, "ground_state": {"method": "r²SCAN", "program": "dft", "energy_above_hull_meV_per_atom": 3, "magnetic_order": "none"}, "notes_on_the_results": {"notes": ["At Zr, Sn1, Sn2, C1 and C2, a coarser mesh of k-points may change the gradient by up to a quarter, or by 0.04 × 10²¹ V/m² where it is small."]}, "run_times": {"this_property": ["r²SCAN single point with electric field gradients, 2 runs (8 atoms): 15 s (1,805 k-points) and 27 s (3,042 k-points) on 16 vCPUs (AMD EPYC)."]}}